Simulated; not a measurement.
{"formula": "ZnIn2Te4", "space_group": "I-4", "property": "the gap in a hybrid made for molecules, with unscreened exchange at long range", "method": {"name": "a long-range corrected hybrid, starting from the crystal as relaxed in r²SCAN+rVV10", "program": "dft", "settings": {"hybrid": "CAM-B3LYP"}, "run_in": "CAM-B3LYP", "as_run": ["The DFT code calculated the crystal as relaxed in r²SCAN+rVV10, with no atom moved, in CAM-B3LYP, which has 19% exact exchange at short range and 65% at long range, with parameters fitted to molecules."], "in_general": "CAM-B3LYP (Yanai et al., 2004) and LC-ωPBE (Vydrov and Scuseria, 2006) lack a crystal's screening. Spin–orbit coupling and zero-point motion are left out. Allowing for those, in our tests CAM-B3LYP's gaps were 1 to 3 eV too wide in semiconductors and main-group oxides, and LC-ωPBE's 4 to 5, reaching 5 and 7 with partly filled d shells. CAM-B3LYP was within about 1 eV in alkali halides and alkaline-earth fluorides. The DFT code gives the levels and the moments. Our own scripts find the band edges, taking levels between the k-mesh's points from a like hybrid of shorter range.", "caveats": ["Spin–orbit coupling, which is left out, may narrow this gap. In our tests on 257 tellurides, pooled over methods from PBE and r²SCAN to hybrids and G₀W₀, it took 0.2 eV off the gap in the median, and up to 0.6."]}, "notes": ["The DFT code calculated the crystal as relaxed in r²SCAN+rVV10, with no atom moved, in CAM-B3LYP, which has 19% exact exchange at short range and 65% at long range, with parameters fitted to molecules."], "structure": {"cell": {"a": 6.157, "c": 12.335}, "sites": [["Zn", "2a", 0, 0, 0], ["In", "2b", 0, 0, 0.5], ["In", "2c", 0, 0.5, 0.25], ["Te", "8g", 0.2134, 0.2648, 0.8676]], "relaxed_in": "r²SCAN+rVV10", "starting_structure": "a calculated one from the Materials Project"}, "values": {"band_gap_by_CAM-B3LYP_in_eV": 4.03}, "notes_on_the_results": {"notes": ["Band gap (CAM-B3LYP): 4.03 eV, direct, at Γ. Spin–orbit coupling, which is left out, may narrow this gap. In our tests on 257 tellurides, pooled over methods from PBE and r²SCAN to hybrids and G₀W₀, it took 0.2 eV off the gap in the median, and up to 0.6. r²SCAN+rVV10's own gap is 1.37 eV, and direct."]}, "run_times": {"this_calculation": ["CAM-B3LYP single point (7 atoms, 75 k-points): 69 s on 16 vCPUs (AMD EPYC).", "The DFT code, double-range-separated hybrid single point with band energies (7 atoms, 75 k-points, bands at 3 k-points): 53 s on 16 vCPUs (AMD EPYC).", "Together these used 33 vCPU-minutes."]}}